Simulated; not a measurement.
{"formula": "Rb3Ce3TiS8", "space_group": "R-3m", "property": "magnetic ground state among collinear orders", "method": {"name": "r²SCAN+rVV10", "program": "dft", "known_error": "On compounds of Ce, Yb and the actinides in our tests, it told rightly whether a magnet has a net moment or is an antiferromagnet in 29 of 41, and gave moments to 30 of 43 that have no magnetic order. Its competing phases and elements may have used any of our builds. Put on one zero, their energies agreed within 0.13 meV per atom in nine of ten, but about one magnetic run in fifty ended in another state."}, "notes": ["The moments are spins alone, and a site's is that within a sphere whose radius is about 0.4 of its atom's shortest bond.", "The polarisation is averaged over about 0.1 eV.", "r²SCAN leaves the 4f electron of trivalent Ce at the Fermi level, which can make an insulator a metal. A partly filled 4f shell has several states in r²SCAN, and a calculation can end in one that is up to 0.1 eV per atom above the lowest.", "r²SCAN+rVV10 can give a metal moments that are too large, or that the real one lacks, and can choose the wrong order.", "The moment on Ce is the spin alone, without the orbital moment, which opposes the spin and is usually larger."], "caution": "Some of these results are doubtful; see the notes after them.", "values": {"magnetic_order": "ferromagnetic", "kind_of_order_is_decided_in_this_method": false, "net_moment_μB_per_formula_unit": 3.0, "magnetisation_T": 0.079, "site_moments_μB": {"Ce": 0.93, "Ti": 0.17}, "spin_polarisation_at_fermi_level_percent": 100, "whole_band_gap_of_the_insulating_spin_eV": 2.1, "list_of_orders": [{"order": "parallel spins with another filling of the orbitals", "energy_meV_per_magnetic_atom": -115}, {"order": "spins opposed in none of the Ce–Ce pairs at 4.06 Å, all at 8.07 Å and none of the Ce–Ti pairs at 4.06 Å", "energy_meV_per_magnetic_atom": -115}, {"order": "spins opposed in 2/3 of the Ce–Ce pairs at 4.06 Å, 2/3 at 8.07 Å and 1/3 of the Ce–Ti pairs at 4.06 Å", "energy_meV_per_magnetic_atom": -113}, {"order": "parallel spins", "energy_meV_per_magnetic_atom": 0}]}, "structure": {"cell": {"a": 8.129, "c": 23.156}, "sites": [["Rb", "9d", 0.5, 0, 0.5], ["Ce", "9e", 0.5, 0, 0], ["Ti", "3a", 0, 0, 0], ["S", "6c", 0, 0, 0.2662], ["S", "18h", 0.1489, 0.8511, 0.0604]], "relaxed_in": "r²SCAN+rVV10", "starting_structure": "a calculated one from the Alexandria database"}, "ground_state": {"method": "r²SCAN+rVV10", "program": "dft", "energy_above_hull_meV_per_atom": 67}, "notes_on_the_results": {"notes": ["By their coarse meshes of k-points, the list's energies can be several meV off.", "The magnetic order is undecided, since the lowest states are too close to rank with confidence. One of them has a net moment of 1.1 μB per formula unit, and the values are for another.", "This is the lowest state found from nine collinear starts. The list's distances and energies, per Ce, are from rougher runs with fewer k-points, on the structure relaxed from parallel spins. With the two compared states relaxed and with the full k-points, the best other state (spins opposed in 2/3 of the Ce–Ce pairs at 4.06 Å and 2/3 at 8.07 Å) lies 0.6 meV per Ce higher. The list leaves out further states, from −112 up.", "The rougher runs and the final ones disagree by far more than their k-points explain, so they probably reached different fillings of the orbitals. So the differences from parallel spins in the list aren't couplings of the spins, and the order is in doubt.", "The Ti ions lie on a symmetry axis and, by a rough count from the net moment, may have their d level partly filled, and no run started from a Jahn–Teller distortion that alternates from ion to ion. So r²SCAN+rVV10 could have missed a gap that needs such a distortion, or an order of the orbitals or charges.", "It is a half-metal, with its gap in the minority spin."]}}